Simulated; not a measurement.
{"reaction": "BiH2(OtBu) → BiH2(OH) + Me2C=CH2", "what": "Loss of an alkene from OtBu in (tert-butoxo)dihydridobismuth, in the gas", "ligands": {"OtBu": "tert-butoxo", "OH": "hydroxo"}, "about": "Each species is calculated as one uncharged molecule in vacuum, in its lowest form found, whatever its form in a real solid, liquid or vapour. Molecules are chosen to fill series, and some have never been made.", "series": ["Loss of an alkene from OtBu in MH2(OtBu), in the gas", "Loss of an alkene from X in BiH2X, in the gas"], "method": {"program": "The DFT code, in Gaussian basis sets, with all electrons and scalar relativity (X2C).", "structures": "Shapes, conformers and spins were searched with the learned potential OrbMol-v2. The lowest few of each spin were then relaxed in PBE0-D3(BJ), which also gave the harmonic vibrations. That used x2c-TZVPPall on C and H, and the energies' basis on other atoms.", "energies": "Single points on those structures, each with a search for lower electronic states, in x2c-TZVPPall (quadruple zeta from K on) with added diffuse functions, and with no counterpoise correction. Open shells are unrestricted, and so is a singlet where that lowers it. Each species has the spin that is lowest in ωB97M-V, which is the main method. ωB97M(2) is a double hybrid.", "CCSD(T)": "On restricted Hartree–Fock orbitals, in x2c-TZVPPall, plus MP2's change on going to x2c-QZVPPall with added diffuse functions. Hf to Hg instead have cc-pwCVTZ-PP and cc-pwCVQZ-PP, with core potentials. The valence is correlated, with any shells just under it, and the rest is frozen. It isn't extrapolated to a complete basis.", "thermal_terms": "An ideal gas at 1 bar, of rigid rotors with PBE0-D3(BJ)'s unscaled harmonic vibrations. The entropy of modes under about 100 cm⁻¹ is damped by Grimme's formula. Only one conformer counts, so entropies and free energies of floppy molecules are rough. All the methods share these terms, and the spin–orbit shift.", "charges_and_bond_orders": "Intrinsic charges and spin populations come from the DFT code's own form of intrinsic atomic orbitals, and bond orders are Wiberg–Mayer indices in similar orbitals.", "spin_orbit_coupling": "Its shift is that of self-consistent two-component PBE0, in a triple-zeta basis with spin–orbit core potentials on heavy atoms. A light degenerate radical has its first-order lowering instead, and a free F, Cl or Br atom has its hydride's shift plus that lowering (an atom's from the DFT code's built-in PBE atom)."}, "check_against_measurements": "This kind of step is unchecked, as the check had no such case. On 16 measured enthalpies of reductive elimination (of H2, CH4, SiH4 or a halogen, mostly from groups 13 and 14), ωB97M-V is off by a mean of 11 kJ/mol (3.7%), and passes the marks that were set beforehand.", "check_of_the_search": "Of 139 random reactions that were searched again, with 2.5 times the effort and other random starts, 0 of 263 species and 2 of 32 saddles came out over 4 kJ/mol lower. The largest fall in a barrier was 41 kJ/mol (13%). The reaction enthalpies moved by a mean of 0.1 kJ/mol (0.04%). That leaves out 1 whose repeat hadn't ended.", "products_less_reactants": {"enthalpy_at_298_K_kJ_per_mol": {"ωB97M-V": 60.7, "PBE0-D3(BJ)": 65.6, "r²SCAN-D4": 62.2, "ωB97M(2)": 64.7, "CCSD(T)": 62.1}, "agreement": "The 5 values agree on its sign. They span 5 kJ/mol, or 8% of ωB97M-V's.", "its_parts_kJ_per_mol": {"ωB97M-V electronic energy": 69.4, "spin–orbit shift": 0.3, "PBE0-D3(BJ) zero-point energy": -11.9, "heating to 298 K": 3.0}, "PBE0-D3(BJ)_entropy_at_298_K_J_per_mol_K": 174, "ωB97M-V_Gibbs_energy_at_1_bar_kJ_per_mol": {"298 K": 9, "500 K": -27, "700 K": -63}, "D3(BJ)_dispersion's_part_of_PBE0's_value_kJ_per_mol": 14.9}, "barrier": {"path": "One step, in the reactant's spin, in which a hydrogen moves from the alkyl group's second carbon to the ligand's donor atom, whose bond to that group breaks. No other mechanism was searched, and one may be faster.", "search": "It's the lowest found in 24 tries with the learned potential OrbMol-v2, refined in PBE0-D3(BJ). Only the potential's own saddle, which lies close by, was followed downhill to both sides.", "check_against_measurements": "This kind of step is unchecked, as the check had no such case. A check on 9 measured activation energies (of β-hydride elimination from alkyls of B, Al and Ga, and of the decay of SiH4, Si2H6 and GeH4) missed its marks, as only 5 gave a saddle in PBE0. With ωB97M-V added for such saddles, 9 of the same cases give one, and ωB97M-V is off by a mean of 10 kJ/mol (6.3%), and most on Si2H6, whose saddle lies under its products. Its changes between like molecules are 83% off, and too few are clear for a verdict.", "from_the_separate_reactants_to_the_saddle_without_tunnelling": {"enthalpy_at_298_K_kJ_per_mol": {"ωB97M-V": 237.4, "PBE0-D3(BJ)": 224.4, "r²SCAN-D4": 208.7, "ωB97M(2)": 235.8, "CCSD(T)": 237.8}, "agreement": "The 5 values agree on its sign. They span 29 kJ/mol, or 12% of ωB97M-V's.", "its_parts_kJ_per_mol": {"ωB97M-V electronic energy": 258.8, "spin–orbit shift": -1.0, "PBE0-D3(BJ) zero-point energy": -22.1, "heating to 298 K": 1.7}, "PBE0-D3(BJ)_entropy_at_298_K_J_per_mol_K": 8, "ωB97M-V_Gibbs_energy_at_1_bar_kJ_per_mol": {"298 K": 235, "500 K": 234, "700 K": 234}, "D3(BJ)_dispersion's_part_of_PBE0's_value_kJ_per_mol": 1.6}, "saddle_in_PBE0-D3(BJ)": {"imaginary_wavenumber_cm⁻¹": 1689, "breaking": [{"bond": "C–H", "length_Å": 1.407, "order": 0.39}, {"bond": "O–C", "length_Å": 1.892, "order": 0.44}], "forming": [{"bond": "O–H", "length_Å": 1.211, "order": 0.43}], "moving_hydrogen's_intrinsic_charge_e": 0.33, "centre's_intrinsic_charge_e": 0.65, "atoms_Å": "Bi 0.000 0.000 0.000; H 0.065 0.025 1.799; H -0.334 -1.768 0.057; C -3.870 -1.294 0.367; C -3.715 0.157 0.684; C -3.474 0.499 2.117; C -4.273 1.130 -0.188; O -2.016 0.514 -0.067; H -3.072 -1.892 0.807; H -3.888 -1.459 -0.709; H -4.822 -1.641 0.783; H -4.393 0.305 2.680; H -2.678 -0.107 2.550; H -3.222 1.552 2.229; H -4.566 2.084 0.236; H -4.855 0.781 -1.034; H -2.912 1.175 -0.543"}}, "rates": {"method": "Transition-state theory for this one path, with no tunnelling or recrossing. It's capped where the step or its reverse would outrun the collisions of hard spheres 5 Å across. It's the forward rate alone, in the high-pressure limit, so a small molecule at a reactor's pressure can be far slower, and a surface far faster. The rates aren't checked against measurements, and an error of 10 kJ/mol changes one 8-fold at 300 °C. The methods share their entropies, whose error can be tenfold too, and isn't in the spread.", "200 °C": {"log10_of_the_rate_per_s": {"ωB97M-V": -12.9, "PBE0-D3(BJ)": -11.5, "r²SCAN-D4": -9.7, "ωB97M(2)": -12.7, "CCSD(T)": -12.9}, "spread_across_methods_in_powers_of_ten": 3.2, "in_ωB97M-V": {"set_by": "the saddle", "ΔH_kJ_per_mol": 238, "log10_of_the_prefactor_of_exp(−ΔH/RT)_per_s": 13.4}}, "300 °C": {"log10_of_the_rate_per_s": {"ωB97M-V": -8.3, "PBE0-D3(BJ)": -7.1, "r²SCAN-D4": -5.6, "ωB97M(2)": -8.1, "CCSD(T)": -8.3}, "spread_across_methods_in_powers_of_ten": 2.7, "in_ωB97M-V": {"set_by": "the saddle", "ΔH_kJ_per_mol": 239, "log10_of_the_prefactor_of_exp(−ΔH/RT)_per_s": 13.5}}, "400 °C": {"log10_of_the_rate_per_s": {"ωB97M-V": -5.0, "PBE0-D3(BJ)": -4.0, "r²SCAN-D4": -2.8, "ωB97M(2)": -4.9, "CCSD(T)": -5.0}, "spread_across_methods_in_powers_of_ten": 2.3, "in_ωB97M-V": {"set_by": "the saddle", "ΔH_kJ_per_mol": 239, "log10_of_the_prefactor_of_exp(−ΔH/RT)_per_s": 13.5}}}, "species": [{"species": "BiH2(OtBu)", "name": "(tert-butoxo)dihydridobismuth", "formula": "C4H11BiO", "spin": "singlet", "starts_relaxed": {"by the learned potential": 32, "by DFT, until clearly higher": 3}, "in_PBE0-D3(BJ)": {"bonds_to_the_centre": [{"ligand": "H", "count": 2, "distances_Å": {"Bi–H": 1.801}, "bond_order": 0.94, "relaxed_force_constant_N_per_m": 186, "ligand's_intrinsic_charge_e": -0.14}, {"ligand": "OtBu", "count": 1, "distances_Å": {"Bi–O": 2.066}, "bond_order": 0.77, "relaxed_force_constant_N_per_m": 258, "ligand's_intrinsic_charge_e": -0.46}], "angles_degrees": {"H–Bi–H": [89], "H–Bi–O": [97, 98]}, "centre's_charge_e": {"intrinsic": 0.73, "Bader": 1.2}, "dipole_moment_D": 1.18, "highest_filled_level_eV": -7.26, "orbital_gap_eV": 6.19, "zero_point_energy_kJ_per_mol": 361.6, "entropy_at_298_K_J_per_mol_K": 401, "strongest_harmonic_infrared_bands_[cm⁻¹,km/mol]": [[555, 50], [963, 114], [1215, 143], [1785, 485], [3133, 63]], "atoms_Å": "Bi 0.000 0.000 0.000; H -0.420 -0.730 1.592; H -0.267 -1.607 -0.768; C -3.305 -1.136 -0.334; C -3.123 0.343 -0.028; C -3.308 0.607 1.459; C -4.120 1.167 -0.833; O -1.846 0.810 -0.452; H -2.616 -1.749 0.251; H -3.123 -1.330 -1.393; H -4.320 -1.457 -0.094; H -4.306 0.311 1.789; H -2.581 0.043 2.048; H -3.175 1.670 1.670; H -3.965 2.229 -0.643; H -5.146 0.909 -0.564; H -3.981 0.985 -1.900"}}, {"species": "BiH2(OH)", "name": "dihydrido(hydroxo)bismuth", "formula": "H3BiO", "spin": "singlet", "starts_relaxed": {"by the learned potential": 24, "by DFT, until clearly higher": 4}, "in_PBE0-D3(BJ)": {"bonds_to_the_centre": [{"ligand": "H", "count": 2, "distances_Å": {"Bi–H": 1.801}, "bond_order": 0.95, "relaxed_force_constant_N_per_m": 188, "ligand's_intrinsic_charge_e": -0.13}, {"ligand": "OH", "count": 1, "distances_Å": {"Bi–O": 2.073}, "bond_order": 0.78, "relaxed_force_constant_N_per_m": 271, "ligand's_intrinsic_charge_e": -0.48}], "angles_degrees": {"H–Bi–H": [89], "H–Bi–O": [96]}, "centre's_charge_e": {"intrinsic": 0.74, "Bader": 1.21}, "dipole_moment_D": 1.77, "highest_filled_level_eV": -7.94, "orbital_gap_eV": 6.62, "zero_point_energy_kJ_per_mol": 66.4, "entropy_at_298_K_J_per_mol_K": 285, "strongest_harmonic_infrared_bands_[cm⁻¹,km/mol]": [[226, 98], [549, 110], [592, 33], [1789, 565], [3902, 65]], "atoms_Å": "Bi 0.000 0.000 0.000; H -0.002 1.415 1.114; H -1.517 -0.576 0.779; O 1.277 -1.163 1.145; H 1.030 -1.137 2.072"}}, {"species": "Me2C=CH2", "name": "isobutene", "formula": "C4H8", "smiles": "C=C(C)C", "spin": "singlet"}], "run_times": ["search over shapes, conformers and spins, with the learned potential OrbMol-v2, 3 runs (5 to 17 atoms): 18 to 132 s each on 4 vCPUs (AMD EPYC, Intel Xeon).", "PBE0-D3(BJ) relaxations and vibrations, in the DFT code (17 atoms): 257 s on 8 vCPUs (AMD EPYC).", "single points in four functionals, with PBE0's charges and bond orders, in the DFT code, 2 runs (17 atoms): 127 to 137 s each on 8 vCPUs (AMD EPYC).", "PBE0-D3(BJ) relaxations and vibrations, in the DFT code, 2 runs (5 to 12 atoms): 16 to 105 s each on 4 vCPUs (AMD EPYC).", "single points in four functionals, with PBE0's charges and bond orders, in the DFT code, 2 runs (5 to 12 atoms): 47 to 53 s each on 4 vCPUs (AMD EPYC).", "PBE0 single points without and with spin–orbit coupling, in the DFT code, 2 runs (17 atoms): 8 to 15 s each on 8 vCPUs (AMD EPYC).", "CCSD(T) in a triple-zeta basis, and MP2 in a quadruple-zeta one, in the DFT code, 2 runs (17 atoms): 192 to 239 s each on 16 vCPUs (AMD EPYC).", "PBE0 single points without and with spin–orbit coupling, in the DFT code, 2 runs (5 to 12 atoms): 3 to 4 s each on 4 vCPUs (AMD EPYC).", "CCSD(T) in a triple-zeta basis, and MP2 in a quadruple-zeta one, in the DFT code, 2 runs (5 to 12 atoms): 16 to 17 s each on 8 vCPUs (AMD EPYC).", "search for the saddle point, with the learned potential OrbMol-v2 (17 atoms): 392 s on 4 vCPUs (AMD EPYC).", "PBE0-D3(BJ) saddle search and vibrations, in the DFT code (17 atoms): 180 s on 8 vCPUs (AMD EPYC)."]}